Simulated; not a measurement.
{"formula": "Hf3PtCu2", "space_group": "P-3m1", "property": "optical response and colour of a metal", "method": {"name": "r²SCAN", "program": "dft", "known_error": "In our tests on 21 metals, its reflectance near 633 nm missed the measured one by 4 percentage points in the median, but by 19 to 28 in copper, TiN and AuAl₂, and in an earlier test by 38 in VN."}, "notes": ["The spectrum is that of independent particles, without local fields or spin–orbit coupling. The free electrons' damping isn't calculated, but taken as 0.1 eV. The transitions between bands are smeared by 0.1 eV, and their lifetimes, which would smooth peaks and dips, are left out.", "A reflectance is a flat surface's at normal incidence, and the colour is that of its mirror reflection in daylight. They and ε are means over polarisations. The film is free-standing and has that mean ε, and the sunlight is AM1.5G. The sphere is far smaller than the wavelength, and a value for a range is a mean over photon energy.", "r²SCAN puts the filled d bands of Cu too high, so any transitions from them begin too low, in a true metal by some tenths of an eV.", "The lowest plasmon is taken as the first energy at which ε₁ rises through zero with an ε₂ under 2, or under 5 if that zero is sharp. The strongest peak of energy loss can lie far higher. Over 8 eV ε₁ often grazes zero, so the plasmon can be many eV wide, and another zero could have counted. Its energy hasn't been tested against measurement."], "values": {"unscreened_plasma_energy_of_free_electrons_eV": 3.32, "least_unscreened_plasma_energy_over_polarisations_eV": 2.93, "polarisation_of_plasmon_and_onset": "across c", "lowest_plasmon_eV": 14.48, "interband_onset_eV": null, "reflectance_percent": {"450 nm": 40, "550 nm": 52, "633 nm": 56, "650 nm": 58}, "permittivity_at_633_nm": {"ε1": -5.0, "ε2": 14}, "interband_ε2": {"0.5 eV": 81, "0.75 eV": 47, "1 eV": 45, "1.25 eV": 34, "1.5 eV": 23, "2 eV": 13, "3 eV": 6.8, "5 eV": 10}, "plasmonic_quality_−ε1/ε2_at_633_nm": 0.37, "colour_CIELAB": {"L*": 77, "a*": -2, "b*": 12, "C*": 12}, "sunlight_absorbed_by_an_opaque_piece_percent": 41, "daylight_through_a_10_nm_film_percent": 34, "width_of_hyperbolic_range_eV": 0.0, "absorption_of_a_small_sphere_in_water_um2_per_um3": {"400 to 700 nm": 24, "700 to 1350 nm": 5.1}, "mean_interband_ε2_from_800_to_2500_nm": 43}, "structure": {"cell": {"a": 4.593, "c": 5.689}, "sites": [["Hf", "1a", 0, 0, 0], ["Hf", "2d", "1/3", "2/3", 0.3352], ["Pt", "1b", 0, 0, 0.5], ["Cu", "2d", "1/3", "2/3", 0.8664]], "relaxed_in": "r²SCAN", "starting_structure": "a calculated one from the Alexandria database"}, "ground_state": {"method": "r²SCAN", "program": "dft", "energy_above_hull_meV_per_atom": 87, "magnetic_order": "none"}, "notes_on_the_results": {"notes": ["The free electrons' plasma energy is 3.32 eV (3.5 across c and 2.9 along c). The plasmon is given for light polarised across c, where the crystal conducts best. That polarisation's ε₁ first rises through zero at 2.86 eV, but with an ε₂ of 7.5 that is too damped to count as a plasmon. The lowest zero that is sharp, or has little loss, is the plasmon at 14.48 eV.", "Up to 8 eV, the mean ε₂ of the transitions between bands has a local peak of 11 at 6.0 eV. For light polarised across c, the ε₂ of the transitions between bands is already over 1 at 0.3 eV, the lowest energy that is looked at, so no onset is given. A clear window, in which it stays under 1 just above the plasmon, is looked for only where the plasmon lies under 5 eV.", "At 633 nm, depending on the polarisation, it reflects 55% across c and 59% along c, a contrast of 3 points by the unrounded values.", "Between 0.5 and 5 eV, a small sphere of it in water absorbs with its most prominent peak at 2.77 eV, where its cross-section for each volume is 34 μm² per μm³ and ε is −0.16 + 7.1i for the polarisation that absorbs most. The sphere's plasmon needs ε₁ near −3.5 and a small ε₂.", "From 0.50 eV to 1.08 eV, ε₁ is negative for one polarisation and positive for another, and that is the widest of several such stretches. But to count as hyperbolic it has to be larger in size than ε₂ in both, and no such range is 0.05 eV wide. Within that stretch it comes nearest at 0.88 eV, where ε is −20 + 42i across c and 20 + 52i along c."]}, "run_times": {"this_property": ["r²SCAN single point with independent-particle optics (6 atoms, 800 k-points, 121 bands, k·p interpolation between the k-points): 71 s on 4 vCPUs (AMD EPYC)."]}}